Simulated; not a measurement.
{"formula": "YAlSi", "space_group": "Cmcm", "property": "plasma frequency and Fermi velocity", "method": {"name": "r²SCAN", "program": "The DFT code and BoltzTraP2 26.3.1", "known_error": "In our tests on 28 metals, its plasma frequencies missed the measured ones by 13% in the median and were mostly too high, most of all in the magnets Fe and FeSn, at 1.7 and 2.6 times the measured."}, "notes": ["BoltzTraP2 interpolated the bands from 770 irreducible k-points. The sums over the Fermi surface are at 300 K, without spin–orbit coupling. The plasma frequency is Drude's, unscreened. All electrons are taken to have one mean free path λ, which isn't calculated. Correlations that make electrons heavier are left out."], "values": {"plasma_frequency_eV": 4.3, "rms_fermi_velocity_1e5_m_per_s": 7.04, "resistivity_times_mean_free_path_1e-16_ohm_m2": 19.6, "lowest_plasma_frequency_eV": 3.15, "highest_plasma_frequency_eV": 5.06, "resistivity_times_mean_free_path_along_best_axis_1e-16_ohm_m2": 13.4, "resistivity_times_mean_free_path_along_worst_axis_1e-16_ohm_m2": 34.0}, "structure": {"cell": {"a": 3.986, "b": 10.328, "c": 5.709}, "sites": [["Y", "4c", 0, 0.3052, 0.25], ["Al", "4a", 0, 0, 0], ["Si", "4c", 0, 0.5985, 0.25]], "relaxed_in": "r²SCAN", "starting_structure": "a measured one from the Crystallography Open Database"}, "ground_state": {"method": "r²SCAN", "program": "dft", "energy_above_hull_meV_per_atom": 0, "magnetic_order": "none"}, "notes_on_the_results": {"notes": ["The plasma frequency is 5.06 eV along a, 4.47 along c and 3.15 along b, with a root mean square of 4.30.", "The resistivity times λ is 13.4 × 10⁻¹⁶ Ω m² along a, 20.3 along c and 34.0 along b, with a harmonic mean of 19.6."]}, "run_times": {"this_property": ["r²SCAN single point with band energies (6 atoms, 384 k-points, bands at 120 k-points): 6 s on 4 vCPUs (AMD EPYC).", "r²SCAN single point with band energies, 4 runs (6 atoms, 384 k-points): from 3 s (bands at 320 k-points) to 11 s (bands at 308 k-points) on 16 vCPUs, summing to 26 s.", "BoltzTraP2, band interpolation and Boltzmann transport, 3 runs (6 atoms): from 7 s (3 bands, 120 irreducible k-points) to 8 s (4 bands, 308 irreducible k-points) on 4 vCPUs (AMD EPYC), summing to 22 s.", "Together these used 8.8 vCPU-minutes."]}}